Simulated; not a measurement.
{"formula": "Co2MnGa", "space_group": "Fm-3m", "property": "magnetic ground state among collinear orders", "method": {"name": "r²SCAN", "program": "dft", "known_error": "On metals of V to Ni other than oxides and halides in our tests, it told rightly whether a magnet has a net moment or is an antiferromagnet in 82 of 96, made strong magnets' net moments 14% too large on average, and gave moments to 13 of 22 that have no magnetic order. Its competing phases and elements may have used one too. Put on one zero, their energies agreed within 0.13 meV per atom in nine of ten, but about one magnetic run in fifty ended in another state."}, "notes": ["The moments are spins alone, and a site's is that within a sphere whose radius is about 0.4 of its atom's shortest bond.", "The polarisation is averaged over about 0.1 eV.", "Moments that are too large can reverse the polarisation's sign, as they do in iron.", "r²SCAN puts the magnetic metals Cr, Fe and Co too low in energy beside many of their compounds, so one that has been made can seem unstable, most of all where that element is among its competing phases.", "In our tests r²SCAN made most magnetic metals' net moments too large, a few by over half. A weak moment can be several times too large, and even a large one may not be real."], "caution": "Some of these results are doubtful; see the notes after them.", "values": {"magnetic_order": "ferromagnetic", "kind_of_order_is_decided_in_this_method": true, "net_moment_μB_per_formula_unit": 4.4, "magnetisation_T": 1.12, "site_moments_μB": {"Co": 0.89, "Mn": 2.95, "Ga": -0.08}, "spin_polarisation_at_fermi_level_percent": 20, "list_of_orders": [{"order": "parallel spins", "energy_meV_per_magnetic_atom": 0}, {"order": "spins opposed in 1/4 of the Co–Mn pairs at 2.46 Å and half of the Co–Co pairs at 2.84 Å (1.2 μB on Co)", "energy_meV_per_magnetic_atom": 39}, {"order": "spins opposed in 1/4 of the Co–Mn pairs at 2.46 Å and 1/3 of the Co–Co pairs at 2.84 Å (1.1 μB on Co)", "energy_meV_per_magnetic_atom": 47}]}, "measured": ["The measured magnetic order is ferromagnetic, at 50 K, by magnetometry, on a single crystal (Guin et al., arXiv:1806.06753, 2018).", "The measured net moment is 4.07 μB per formula unit, at 5 K, by SQUID magnetometry, on a single crystal (Miyashita et al., Journal of Physics: Condensed Matter, 2022).", "A real order can be non-collinear, or repeat over a longer distance than any of the few arrangements that are calculated.", "A measured moment includes the orbital part, which a calculation without spin–orbit coupling leaves out.", "Measured: ordered moment 0.5 μB (L2_1, for Co).", "Measured: ordered moment 3 μB (L21, for Mn).", "Measured: saturation moment per atom 1.01 μB (L21, spontaneous magnetisation at 4.2 or 5 K).", "Measured: saturation moment per atom 1.01 μB (cubic Heusler).", "Measured: saturation moment per atom 1.012 μB (L21 full Heusler (Cu2MnAl type), magnetometry)."], "structure": {"cell": {"a": 5.677}, "sites": [["Co", "8c", 0.25, 0.25, 0.25], ["Mn", "4a", 0, 0, 0], ["Ga", "4b", 0.5, 0.5, 0.5]], "relaxed_in": "r²SCAN", "starting_structure": "a calculated one from the Materials Project"}, "ground_state": {"method": "r²SCAN", "program": "dft", "energy_above_hull_meV_per_atom": 1}, "notes_on_the_results": {"notes": ["By their coarse meshes of k-points, the list's energies can be several meV off.", "This is the lowest state found from nine collinear starts. The list's distances and energies, per Co or Mn atom, are from rougher runs with fewer k-points, on the structure relaxed from parallel spins. With the two compared states relaxed and with the full k-points, the best other state lies 26 meV per Co or Mn atom higher. The list leaves out further states, from +104 up."]}}